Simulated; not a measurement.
{"material": "amorphous SiO₂/largely crystalline HfO₂ with an oxide layer of 50% Eu and 50% Lu, at 10.9×10¹⁴ cations/cm²", "family": "thinner and thicker dipole layers between amorphous silica and largely crystalline hafnia", "design": {"dopant": "Eu", "codopant": "Lu", "share": 50, "cations": 12}, "added_cations_1e14_per_cm2": {"Eu": 5.44, "Lu": 5.44}, "method": "Learned potentials made this structure. NEP89 quenched the two films, and PET-MAD relaxed them, and then, with every mass set to 25 u, melted the middle of the stack at 5000 K, held it at 3200 K for 4.5 ps, cooled it to 1400 K in 9 ps and then to 100 K, and relaxed it. r²SCAN in VASP at 420 eV (PAW, Γ point, dipole correction) then relaxed it for up to 12 steps, towards 0.12 eV/Å. Atoms tagged 0 stayed where the potentials put them, and those tagged 2 moved as one body. A threshold shift is the vacuum step of a blank, which is the same stack with a layer of HfO₂, less this stack's. The learned potential is poor for open 4f shells, so it melted Y in place of Eu, and only the DFT relaxation tells the two apart. There Eu is trivalent, with its 4f electrons held in the core, so their levels are left out of the gap. Our DFT code has no PAW file of Eu, Gd or Yb with 4f in the core, so VASP calculated these cells. The undoped ones are our DFT code's. The blank's layer has as many cations as this one. What HSE06 adds to the blank is taken from a blank with eight. No cell was tested for whether bonds still join the silica to the hafnia.", "check_against_measurements": "At this dose the method failed its check. With La, Al and Y, mean shifts from the blank were 0.37 V off, where predicting no shift gives 0.29, though the three came out in the measured order. From the stack with no layer, which wasn't the check's zero, they were 0.20 V off. The measured values were interpolated or scaled from other doses, and the other elements and quantities are unchecked at this one. No measured shift was compared for Eu. No measured shift was compared for Lu.", "limits": "There is no silicon channel, gate metal or fixed charge, and the layer was put at the interface by hand. The potentials have no explicit long-range electrostatics. PET-MAD's energies favour large dipoles more than r²SCAN's do, so it probably exaggerates differences between layers. The slab's free faces can set its gap. The melt's height is fixed by an assumed volume for each oxide, which the added thickness mostly repeats.", "note": "This is one small glass. Its step scatters from glass to glass by 0.6 to 1.2 V, depending on the layer, so only the mean of many is a prediction. A state's shares are of its weight inside VASP's PAW spheres, and another division would give other shares.", "zero_of_the_shifts": "The blank only adds HfO₂ to HfO₂, which should shift nothing, yet its vacuum step lies 0.41 ± 0.05 V from that of the stack with no layer, for an unknown cause. So the zero of these shifts is unsure by about that much, and those from the blank were mostly more negative than the measured ones.", "threshold_shift_of_all_cells_V": {"mean": -0.545, "standard_error": 0.083, "cells": 128, "mean_from_the_stack_with_no_layer": -0.135}, "r2SCAN": {"vacuum_step_hafnia_less_silica_eV": -1.617, "slab_gap_eV": 4.161, "highest_filled_state_shares": {"O": 0.81, "Si": 0.01, "Hf": 0.01, "Eu": 0.16, "Lu": 0.02}, "lowest_empty_state_shares": {"O": 0.13, "Si": 0.0, "Hf": 0.86, "Eu": 0.01, "Lu": 0.0}, "threshold_shift_V": 0.471, "largest_force_left_eV_per_angstrom": 0.18, "dopants": {"Eu": {"effective_coordination_number": 4.85, "oxygen_bond_angstrom": 2.28, "share_of_its_oxygens_on_Si": 0.3, "share_of_its_oxygens_on_Hf": 0.35}, "Lu": {"effective_coordination_number": 4.78, "oxygen_bond_angstrom": 2.168, "share_of_its_oxygens_on_Si": 0.45, "share_of_its_oxygens_on_Hf": 0.27}}, "Si_O_Si_bridges": 42, "oxygens_on_one_Si": 12, "O_O_bonds": 0}, "structure_from_the_learned_potentials": {"cell_angstrom": [10.5, 10.5, 30.0], "elements": "O Si Si O O Si Si O O Si O O Si O O O O O Si O O O O O O O O O Si O O Si O O O Si Si O O O Si O O O Si O O Si O O Si Si Si O Si O O O O Si O O Si Si Si O Si Si O O O O O O Hf O Hf Hf O O O O Hf Hf O Hf O O O O O O Hf Hf O O Hf Hf O O Hf O O Hf Hf O O O O Hf Hf O O Hf O O Hf O O O O O Hf O O Hf O Hf O Hf O O O O Hf O O O Hf O O O O Hf O Eu O Lu O Eu O O O O O Eu Lu O Lu O Lu O Eu O Lu Eu O O Eu O Lu O O O", "tags": "011101000001011010001111010101010000000011110111101000111001010111011001112211222121221112221211221122122221111211211122121212111222221211221121111111111111111111111111111111", "positions_angstrom": [[0.079, 10.281, 7.414], [8.115, 3.614, 11.179], [8.433, 6.532, 12.123], [0.928, 3.48, 9.522], [1.404, 2.57, 7.21], [6.685, 3.217, 8.825], [5.028, 10.358, 6.778], [2.867, 2.865, 5.1], [10.083, 4.404, 7.433], [9.795, 4.608, 5.822], [2.537, 8.238, 8.182], [6.203, 4.722, 9.176], [1.362, 2.436, 5.588], [7.525, 9.642, 15.474], [5.543, 9.602, 13.659], [9.0, 10.304, 5.254], [7.926, 7.884, 11.357], [5.268, 10.115, 8.357], [1.043, 3.939, 8.009], [8.203, 4.44, 5.471], [6.312, 7.407, 9.468], [5.368, 5.806, 11.468], [9.337, 0.195, 12.43], [8.574, 9.119, 8.974], [4.459, 1.349, 6.474], [1.82, 9.38, 12.788], [0.972, 0.906, 5.198], [4.37, 0.649, 10.947], [0.024, 10.211, 5.776], [10.056, 6.722, 12.35], [4.045, 9.175, 6.245], [1.949, 10.387, 16.219], [6.815, 3.069, 7.254], [0.403, 8.743, 5.255], [2.076, 5.134, 7.615], [9.358, 0.05, 8.466], [3.682, 5.298, 7.837], [0.218, 3.483, 5.061], [10.279, 6.094, 5.372], [7.656, 1.917, 5.135], [5.506, 6.009, 9.883], [1.99, 6.866, 12.099], [8.453, 5.208, 11.169], [3.285, 10.306, 15.283], [0.621, 7.326, 5.995], [0.784, 6.308, 9.822], [8.067, 3.123, 9.643], [5.442, 0.434, 9.795], [6.63, 9.974, 10.47], [2.228, 7.192, 5.784], [2.266, 8.432, 11.556], [4.264, 2.882, 5.946], [7.805, 0.562, 6.0], [8.265, 0.832, 7.545], [9.975, 1.244, 11.408], [5.813, 1.978, 9.379], [3.965, 5.757, 9.361], [6.435, 10.212, 5.995], [4.238, 3.925, 7.203], [0.752, 6.027, 11.437], [4.31, 6.599, 7.083], [1.31, 8.674, 10.232], [3.308, 7.849, 6.793], [1.54, 3.221, 10.996], [1.177, 7.658, 8.912], [9.793, 0.803, 9.82], [7.058, 3.302, 5.683], [7.37, 8.593, 9.977], [3.874, 8.522, 11.53], [5.545, 3.432, 5.066], [0.199, 7.421, 7.579], [9.25, 2.672, 11.797], [7.225, 7.327, 21.119], [1.539, 2.742, 18.986], [4.375, 3.792, 23.413], [0.493, 3.795, 24.887], [6.002, 8.964, 20.767], [3.497, 3.722, 19.034], [5.79, 5.547, 22.93], [3.26, 5.542, 23.125], [2.934, 0.291, 24.936], [4.146, 1.836, 19.359], [7.038, 2.041, 24.513], [5.807, 5.716, 20.786], [8.512, 5.543, 23.125], [7.039, 9.041, 24.514], [4.947, 4.816, 14.107], [9.718, 3.578, 16.794], [4.543, 0.16, 21.278], [8.184, 7.291, 24.937], [5.744, 3.795, 24.885], [5.787, 2.045, 22.928], [3.302, 10.181, 19.518], [1.79, 9.04, 24.515], [7.003, 1.79, 19.107], [8.308, 7.021, 17.552], [1.789, 5.541, 24.516], [4.376, 7.292, 23.414], [6.827, 4.346, 16.449], [4.68, 7.279, 21.272], [1.789, 2.041, 24.513], [0.493, 0.295, 24.887], [10.178, 3.862, 21.272], [9.626, 3.792, 23.413], [9.625, 7.294, 23.414], [0.492, 7.297, 24.889], [0.538, 2.046, 22.93], [7.079, 0.237, 21.089], [9.104, 0.674, 17.327], [5.71, 1.787, 20.684], [0.673, 5.503, 20.772], [3.262, 9.041, 23.125], [3.614, 7.494, 14.456], [8.639, 7.308, 19.62], [8.184, 0.291, 24.936], [3.546, 3.766, 17.019], [8.443, 0.295, 19.578], [7.483, 9.001, 19.203], [2.934, 7.289, 24.938], [3.261, 2.044, 23.124], [5.024, 3.76, 21.08], [8.511, 9.043, 23.125], [0.15, 2.099, 17.543], [2.935, 3.791, 24.939], [2.425, 4.872, 20.298], [9.625, 0.293, 23.412], [10.077, 7.319, 21.258], [6.559, 5.887, 17.626], [10.321, 6.02, 19.055], [4.374, 0.293, 23.412], [5.742, 0.296, 24.886], [0.54, 5.547, 22.931], [8.511, 2.043, 23.123], [5.742, 7.295, 24.889], [0.639, 9.162, 20.805], [0.539, 9.045, 22.929], [4.924, 9.188, 19.096], [9.925, 9.096, 19.186], [7.04, 5.541, 24.515], [5.79, 9.045, 22.93], [1.771, 0.448, 20.734], [7.413, 5.554, 19.477], [8.185, 3.791, 24.938], [0.562, 2.043, 20.76], [2.282, 8.515, 20.086], [1.232, 7.684, 14.403], [6.797, 3.412, 12.125], [7.0, 4.305, 14.27], [7.525, 6.284, 13.425], [5.154, 7.391, 12.977], [0.886, 4.485, 11.849], [9.706, 1.925, 19.362], [0.75, 9.415, 15.806], [2.393, 10.25, 17.757], [1.679, 6.036, 15.884], [7.518, 0.327, 13.629], [4.655, 3.61, 12.282], [1.049, 1.748, 11.539], [9.147, 8.931, 16.573], [1.54, 1.491, 16.125], [3.724, 0.05, 12.852], [5.472, 7.161, 16.544], [10.265, 5.722, 16.85], [4.085, 2.052, 13.663], [3.796, 2.011, 15.738], [7.317, 2.064, 16.833], [5.474, 0.977, 16.446], [9.834, 7.28, 15.41], [3.8, 5.778, 15.795], [4.94, 5.328, 18.857], [5.36, 9.362, 15.866], [7.494, 2.233, 14.647], [9.779, 0.336, 21.27], [3.102, 3.382, 11.012]]}, "structure_after_r2SCAN": {"cell_angstrom": [10.5, 10.5, 30.0], "elements": "O Si Si O O Si Si O O Si O O Si O O O O O Si O O O O O O O O O Si O O Si O O O Si Si O O O Si O O O Si O O Si O O Si Si Si O Si O O O O Si O O Si Si Si O Si Si O O O O O O Hf O Hf Hf O O O O Hf Hf O Hf O O O O O O Hf Hf O O Hf Hf O O Hf O O Hf Hf O O O O Hf Hf O O Hf O O Hf O O O O O Hf O O Hf O Hf O Hf O O O O Hf O O O Hf O O O O Hf O Eu O Lu O Eu O O O O O Eu Lu O Lu O Lu O Eu O Lu Eu O O Eu O Lu O O O", "tags": "011101000001011010001111010101010000000011110111101000111001010111011001112211222121221112221211221122122221111211211122121212111222221211221121111111111111111111111111111111", "positions_angstrom": [[0.079, 10.281, 7.414], [8.234, 3.62, 11.143], [8.604, 6.584, 12.066], [0.974, 3.53, 9.536], [1.404, 2.57, 7.21], [6.761, 3.229, 8.825], [5.028, 10.358, 6.778], [2.867, 2.865, 5.1], [10.083, 4.404, 7.433], [9.795, 4.608, 5.822], [2.537, 8.238, 8.182], [6.245, 4.721, 9.177], [1.362, 2.436, 5.588], [7.926, 10.113, 15.459], [5.872, 9.785, 13.607], [9.0, 10.304, 5.254], [7.987, 7.878, 11.286], [5.268, 10.115, 8.357], [1.043, 3.939, 8.009], [8.203, 4.44, 5.471], [6.357, 7.414, 9.413], [5.474, 5.834, 11.443], [9.632, 0.104, 12.367], [8.616, 9.115, 8.945], [4.459, 1.349, 6.474], [2.099, 9.548, 12.649], [0.972, 0.906, 5.198], [4.39, 0.676, 10.879], [0.024, 10.211, 5.776], [10.201, 6.833, 12.296], [4.045, 9.175, 6.245], [2.415, 10.629, 16.134], [6.815, 3.069, 7.254], [0.403, 8.743, 5.255], [2.076, 5.134, 7.615], [9.358, 0.05, 8.466], [3.682, 5.298, 7.837], [0.218, 3.483, 5.061], [10.279, 6.094, 5.372], [7.656, 1.917, 5.135], [5.549, 6.025, 9.85], [2.145, 6.989, 12.011], [8.647, 5.196, 11.208], [3.734, 10.482, 15.191], [0.621, 7.326, 5.995], [0.835, 6.352, 9.808], [8.179, 3.192, 9.59], [5.488, 0.441, 9.769], [6.689, 9.982, 10.437], [2.228, 7.192, 5.784], [2.466, 8.546, 11.428], [4.264, 2.882, 5.946], [7.805, 0.562, 6.0], [8.265, 0.832, 7.545], [10.146, 1.219, 11.35], [5.941, 1.969, 9.395], [4.003, 5.767, 9.355], [6.435, 10.212, 5.995], [4.238, 3.925, 7.203], [0.897, 6.114, 11.42], [4.31, 6.599, 7.083], [1.369, 8.739, 10.201], [3.308, 7.849, 6.793], [1.649, 3.303, 10.986], [1.178, 7.698, 8.902], [9.865, 0.818, 9.779], [7.058, 3.302, 5.683], [7.406, 8.595, 9.924], [4.078, 8.569, 11.382], [5.545, 3.432, 5.066], [0.199, 7.421, 7.579], [9.25, 2.546, 11.78], [7.856, 7.638, 20.95], [2.13, 3.008, 18.828], [5.105, 4.096, 23.215], [1.223, 4.099, 24.689], [6.632, 9.281, 20.568], [4.06, 3.987, 18.895], [6.521, 5.851, 22.732], [3.991, 5.846, 22.927], [3.665, 0.594, 24.738], [4.761, 2.135, 19.244], [7.769, 2.345, 24.315], [6.413, 6.012, 20.599], [9.242, 5.846, 22.927], [7.77, 9.344, 24.315], [5.129, 4.776, 14.162], [10.15, 3.683, 16.642], [5.207, 0.438, 21.094], [8.914, 7.594, 24.739], [6.474, 4.099, 24.687], [6.518, 2.349, 22.73], [3.933, 10.51, 19.356], [2.52, 9.343, 24.317], [7.617, 2.073, 18.982], [8.772, 7.407, 17.436], [2.52, 5.845, 24.318], [5.106, 7.596, 23.216], [7.392, 4.721, 16.314], [5.337, 7.598, 21.077], [2.52, 2.345, 24.315], [1.224, 0.598, 24.688], [10.818, 4.148, 21.106], [10.357, 4.096, 23.215], [10.356, 7.597, 23.215], [1.223, 7.6, 24.691], [1.269, 2.35, 22.732], [7.719, 0.542, 20.947], [9.702, 0.891, 17.254], [6.351, 2.09, 20.526], [1.252, 5.798, 20.575], [3.992, 9.345, 22.927], [3.891, 7.626, 14.301], [9.234, 7.624, 19.472], [8.915, 0.594, 24.738], [4.007, 3.97, 16.92], [9.084, 0.589, 19.462], [8.091, 9.335, 19.058], [3.664, 7.592, 24.74], [3.991, 2.347, 22.926], [5.655, 4.067, 20.934], [9.242, 9.346, 22.927], [0.699, 2.325, 17.419], [3.666, 4.095, 24.741], [3.003, 5.184, 20.109], [10.355, 0.596, 23.214], [10.742, 7.619, 21.079], [7.047, 6.26, 17.453], [10.804, 6.264, 18.894], [5.105, 0.596, 23.214], [6.473, 0.6, 24.688], [1.271, 5.85, 22.733], [9.242, 2.347, 22.925], [6.473, 7.599, 24.691], [1.296, 9.464, 20.618], [1.27, 9.349, 22.731], [5.547, 9.525, 18.874], [10.524, 9.372, 19.056], [7.77, 5.845, 24.317], [6.52, 9.349, 22.732], [2.416, 0.75, 20.57], [7.952, 5.884, 19.277], [8.916, 4.095, 24.74], [1.201, 2.338, 20.582], [2.929, 8.831, 19.882], [1.555, 7.909, 14.287], [6.898, 3.469, 12.061], [7.2, 4.472, 14.192], [7.703, 6.396, 13.382], [5.483, 7.582, 12.874], [1.003, 4.569, 11.853], [10.296, 2.232, 19.239], [1.199, 9.65, 15.786], [2.9, 10.598, 17.667], [1.982, 6.247, 15.828], [7.782, 0.629, 13.429], [4.794, 3.751, 12.227], [1.157, 1.833, 11.511], [9.577, 9.242, 16.44], [2.028, 1.735, 15.953], [3.988, 0.131, 12.831], [5.932, 7.508, 16.374], [10.514, 5.909, 16.667], [4.413, 2.117, 13.502], [4.221, 2.294, 15.562], [7.883, 2.25, 16.68], [5.86, 1.308, 16.322], [10.115, 7.59, 15.244], [4.143, 6.048, 15.825], [5.477, 5.608, 18.666], [5.827, 9.703, 15.818], [7.887, 2.534, 14.499], [10.453, 0.623, 21.102], [3.21, 3.472, 11.005]]}, "run_times": ["melt and quench of 2 cells with the learned potential PET-MAD, 64 runs (174 atoms): 2,977 to 5,186 s each on 4 vCPUs (AMD EPYC, Intel Xeon).", "r²SCAN relaxation in VASP, 128 runs (174 atoms): 2,202 to 7,858 s each on 16 vCPUs (AMD EPYC, Intel Xeon).", "HSE06 single point in VASP, 4 runs (174 atoms): 1,638 to 2,605 s each on 16 vCPUs (AMD EPYC, Intel Xeon)."]}